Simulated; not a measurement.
{"formula": "RaSrCuO3", "space_group": "C2/m", "property": "band gap", "method": {"name": "HSE06, without phonons or spin–orbit coupling, but for the values that name the coupling", "program": "dft", "known_error": "In our tests on nine magnetic oxides of copper, HSE06's gap was always wider than the measured one, by 1.4 eV on average."}, "notes": ["Whether the gap is direct is judged in the zone of the magnetic cell, which is twice as large as the crystal's primitive cell and folds its bands.", "Excitations within a partly filled d shell can absorb light far below this gap.", "That is with the moments along c, and is only an estimate, since a magnet's band edges may be other states in the two methods.", "The remaining notes are on the crystal's structure and ground state.", "Nearly all the compounds of Ra from which the hull is built are copies of like elements' compounds, so a missing competing phase is likelier than usual.", "r²SCAN can choose the wrong magnetic order, or give one to a crystal that really has none."], "structure": {"cell": {"a": 13.46, "b": 4.033, "c": 7.516, "beta": 105.79}, "sites": [["Ra", "4i", 0.1448, 0, 0.0765], ["Sr", "4i", 0.1462, 0, 0.569], ["Cu", "4i", 0.5012, 0, 0.2771], ["O", "4i", -0.0006, 0, 0.7235], ["O", "4i", 0.3524, 0, 0.1992], ["O", "4i", 0.3481, 0, 0.6561]], "relaxed_in": "r²SCAN", "starting_structure": "a guess, made by putting other elements into another crystal's structure, with its cell estimated from like compounds, by learned potentials and a fit to DFT's volumes"}, "values": {"band_gap_eV": 2.65, "gap_type": "indirect", "least_direct_gap_eV": 3.17, "band_gap_with_spin_orbit_eV": 2.64, "sizes_of_the_largest_moments_within_atomic_spheres_μB": {"Cu": 0.62}}, "ground_state": {"method": "r²SCAN", "program": "dft", "energy_above_hull_meV_per_atom": 16, "band_gap_eV": 1.04, "band_gap_with_spin_orbit_eV": 1.04, "magnetic_order": "antiferromagnetic"}, "notes_on_the_results": {"notes": ["The gap with spin–orbit coupling is HSE06's, less the 0.01 eV that the coupling takes from the gap in r²SCAN on this structure."]}, "run_times": {"this_property": ["HSE06 single point with band energies (24 atoms, 12 k-points, bands at 3 k-points, spin-polarised): 64 s on 32 vCPUs (Intel Xeon)."]}}